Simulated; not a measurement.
{"formula": "RbLiZn2O3", "space_group": "P4_2/mnm", "property": "Seebeck coefficient against doping and temperature", "of": {"carriers": "holes"}, "method": {"name": "Boltzmann equation at a constant relaxation time, on r²SCAN's bands with spin–orbit coupling", "program": "The DFT code and BoltzTraP2 26.3.1", "known_error": "In our only tests with gaps over 1 eV in r²SCAN, on three oxides and TiCoSb, whose gaps reach 2.2 eV, it fell short of all 14 measured coefficients, typically by a third. Our checks add no k-points between the lines that a note describes, so a value can occasionally be off by several times what they show, above all where many bands cross near an edge, as in a supercell."}, "notes": ["Each mass is that of one parabolic band with as many holes and the same conductivity or Seebeck coefficient.", "The values without an axis are for grains of all orientations side by side.", "While one sign of carrier conducts, the coefficient depends on how the relaxation time changes with energy, and not on its length. The second set of values has scattering in proportion to the density of states, which in doped crystals missed measurements by more, nearly always falling short, and sometimes had the wrong sign.", "Doping only moves the Fermi level in the static crystal's bands, which is crude at 10²¹ per cm³. Phonon drag and polarons are left out, and whether the crystal can be so doped or so heated isn't calculated.", "The remaining notes are on the crystal's structure and ground state.", "The gap in r²SCAN is typically 20 to 30% too narrow, by our tests."], "caution": "Some of these results are doubtful; see the notes after them.", "values": {"net_doping_per_cm3": [1e+18, 1e+19, 1e+20, 1e+21], "seebeck_coefficient_microvolt_per_K": {"300 K": [711, 513, 316, 134], "600 K": [791, 593, 395, 202], "900 K": [839, 640, 442, 247]}, "seebeck_coefficient_with_scattering_by_density_of_states_microvolt_per_K": {"300 K": [662, 464, 267, 90], "600 K": [746, 548, 350, 161], "900 K": [796, 598, 400, 206]}, "seebeck_coefficient_by_axis_microvolt_per_K": {"a": {"300 K": [697, 499, 302, 116], "600 K": [769, 571, 373, 180], "900 K": [null, null, null, null]}, "c": {"300 K": [753, 555, 358, 174], "600 K": [831, 633, 434, 238], "900 K": [866, 668, 469, 271]}}, "conductivity_over_relaxation_time_1e18_per_ohm_m_s": {"300 K": [0.0071, 0.071, 0.7, 6.3], "600 K": [0.0055, 0.055, 0.54, 5.0], "900 K": [0.0044, 0.044, 0.44, 4.2]}, "conductivity_over_relaxation_time_by_axis_1e18_per_ohm_m_s": {"a": {"300 K": [0.008, 0.08, 0.78, 6.5], "600 K": [0.0053, 0.053, 0.52, 4.6], "900 K": [null, null, null, null]}, "c": {"300 K": [0.0054, 0.054, 0.54, 5.9], "600 K": [0.0058, 0.058, 0.59, 5.9], "900 K": [0.0055, 0.055, 0.55, 5.5]}}, "fermi_level_below_the_valence_band_top_eV": {"300 K": [-0.15, -0.09, -0.03, 0.05], "600 K": [-0.36, -0.24, -0.12, 0.01], "900 K": [-0.59, -0.42, -0.24, -0.05]}, "conductivity_mass_in_electron_masses": {"300 K": [4.0, 4.0, 4.0, 4.5], "600 K": [5.1, 5.2, 5.2, 5.6], "900 K": [6.4, 6.4, 6.4, 6.7]}, "seebeck_mass_in_electron_masses": {"300 K": [5.4, 5.4, 5.4, 5.2], "600 K": [5.0, 5.0, 5.0, 4.9], "900 K": [4.8, 4.8, 4.8, 4.8]}, "highest_power_factor_over_relaxation_time_1e10_W_per_m_K2_s": {"300 K": 12, "600 K": 21, "900 K": 26}, "doping_at_that_power_factor_per_cm3": {"300 K": 7e+20, "600 K": 1e+21, "900 K": 1e+21}, "seebeck_coefficient_at_that_power_factor_microvolt_per_K": {"300 K": 162, "600 K": 202, "900 K": 247}, "gap_of_these_bands_eV": 2.53}, "structure": {"cell": {"a": 10.308, "c": 3.419}, "sites": [["Rb", "4f", 0.1095, 0.1095, 0], ["Li", "4g", 0.2015, 0.7985, 0], ["Zn", "8i", 0.1718, 0.4271, 0], ["O", "4f", 0.3583, 0.3583, 0], ["O", "8i", 0.1545, 0.6143, 0]], "relaxed_in": "r²SCAN", "starting_structure": "a measured one from the Crystallography Open Database"}, "ground_state": {"method": "r²SCAN", "program": "dft", "energy_above_hull_meV_per_atom": 0, "magnetic_order": "none"}, "notes_on_the_results": {"notes": ["The bands have a gap of 2.53 eV, against a gap of 2.53 eV without spin–orbit coupling.", "Within 0.3 eV of their top, the valence bands have maxima at Γ (one valley, shared by 2 bands), at Γ (one valley, 0.07 eV lower), at Γ (one valley, 0.17 eV lower), at a point near k = (0.28, 0.06, 0) (one valley, 0.21 eV lower) and further off at other points. Here k is in the reciprocal axes of the conventional cell. Valleys with a barrier of under 15 meV between them count as one. Where two bands cross, the interpolation can make the crossing look like a valley.", "The sums count the calculated bands' states within 1.2 eV of the band edges, with BoltzTraP2's limit on the Fermi function's argument (fd._FD_XMAX) set to 60. For the second set, our script finds the mean squared velocity at each energy in bins of 0.005 meV, on up to eight randomly shifted k-meshes.", "BoltzTraP2 interpolated the bands from 190 k-points that symmetry leaves distinct, and misses further points near the edges by about 1 meV. The crystal's lattice planes lie up to 10.3 Å apart, so each k-point near a band edge was put on a line of 12 across the zone, at right angles to those planes. As a check, the sums were repeated with lines of half as many, with other random shifts. That changes the given tables of Seebeck coefficients and conductivities by 5% or less, with a coefficient's size taken as at least 86 μV/K and at most 500. Any that it changes by over 5%, or doesn't give, is null, as is an axis's coefficient wherever its conductivity is. So is any mass or power factor that rests on one, or itself changes by over 10%, or whose best doping isn't settled.", "The highest power factor is sought among the dopings of 10¹⁷ to 10²¹ per cm³ that give the coefficient the carriers' own sign, and leave the Fermi level within 0.5 eV of the gap. At 600 and 900 K it is still rising at one of those limits."]}, "run_times": {"this_property": ["r²SCAN+SOC single point with band energies, 3 runs (28 atoms, 32 k-points): from 32 s (bands at 17 k-points) to 52 s (bands at 21 k-points) on 16 vCPUs (Intel Xeon), summing to 2.0 min.", "r²SCAN+SOC single point with band energies (28 atoms, 32 k-points, bands at 138 k-points): 5.2 min on 16 vCPUs (Intel Xeon).", "BoltzTraP2, band interpolation and Boltzmann transport, 2 runs (28 atoms, 20 bands): 22 s (124 irreducible k-points) and 23 s (190 irreducible k-points) on 4 vCPUs (AMD EPYC).", "BoltzTraP2, band interpolation and search for valleys (28 atoms, 20 bands, 58 irreducible k-points): 2 s on 4 vCPUs (Intel Xeon).", "Together these used 2.0 vCPU-hours."]}}